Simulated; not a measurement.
{"formula": "HfTi2Pd4Sb4", "space_group": "I-42m", "property": "surface energy and band edges", "of": {"face": "(1 1 0)", "terminations": ["half a plane of Pd, with Ti2Sb2 at 0.08 Å beneath it as cut", "half a plane of Pd, with HfPd2Sb2 at 2.12 Å beneath it as cut"]}, "method": {"name": "r²SCAN on a slab, with HSE06 for the band edges that are marked so", "program": "dft", "known_error": "We haven't tested such a face's values against measurement."}, "notes": ["The surface stress is rough: in our test on one face of a metal, it went from 0.8 to 1.9 N/m with the mesh and the thickness.", "The cut leaves half of one plane on each side, and a face that ends in a whole plane can have very different values.", "The slab's two sides differ, so its energy and stress are their means, and any pair of numbers is in the order of the terminations.", "The slab is bare and stoichiometric. A learned potential (PET-OMat) chose its cut and starting positions, from which r²SCAN relaxed it, with its middle held. A reconstruction may have been missed.", "The values leave out spin–orbit coupling."], "caution": "Some of these results are doubtful; see the notes after them.", "structure": {"cell": {"a": 6.233, "c": 12.271}, "sites": [["Hf", "2a", 0, 0, 0], ["Ti", "4d", 0, 0.5, 0.25], ["Pd", "8i", 0.2405, 0.2405, 0.1317], ["Sb", "4c", 0, 0.5, 0], ["Sb", "4e", 0, 0, 0.2608]], "relaxed_in": "r²SCAN", "starting_structure": "a calculated one from the Open Quantum Materials Database", "slab": {"atoms": 110, "thickness_A": 22.0, "surface_cell": {"a": 7.55, "b": 14.58, "gamma": 100.8}}}, "values": {"mean_surface_energy_J_per_m2": 1.44, "ionisation_energy_eV": null, "electron_affinity_eV": null, "mean_tensile_surface_stress_averaged_over_directions_N_per_m": 0.6, "outer_atoms_move_out_from_slab_middle_A": [{"Pd": -0.32}, {"Pd": -0.31}]}, "ground_state": {"method": "r²SCAN", "program": "dft", "energy_above_hull_meV_per_atom": 5, "magnetic_order": "none"}, "notes_on_the_results": {"notes": ["Once relaxed, the slab seems to have an electric field inside, which tilts its levels from one face to the other. So its levels are unreliable, and aren't given as values.", "Relaxing forms new Hf–Ti bonds of 2.86 Å.", "It moves Ti atoms by up to 2.6 Å, so the values are of a face that has rearranged, and may no longer end as it was cut.", "The slab has no gap, because its faces have states of their own or charge passes between them. Moments or a larger reconstruction could open a gap and lower the energy.", "The cut breaks 9.2 Pd–Sb (2.64 to 2.73 Å), 7.4 Ti–Sb (3.12 Å), 5.5 Ti–Pd (2.64 Å), 3.7 Hf–Sb (3.12 Å) and 0.9 Hf–Pd (2.67 Å) bonds per nm², for the two new faces together.", "Another cut of this face gives 1.38 J/m², as the mean of its two sides.", "The remaining notes are on the crystal's structure and ground state.", "Without spin–orbit coupling, a narrow gap in r²SCAN of a compound of Sb, Te, Hg or Tl can be too wide as well as too narrow."]}, "run_times": {"this_property": ["The learned potential PET-OMat, first guess at the structure, which DFT may not use (11 atoms): 7 s on 4 vCPUs (AMD EPYC).", "The learned potential PET-OMat, screening and relaxations of candidate slabs, 4 runs (at most 128 atoms): from 51 s (1 face) to 5.5 min (12 faces) on 16 vCPUs (AMD EPYC), summing to 8.7 min.", "r²SCAN single point, 38 runs: from 25 s (22 atoms, 12 k-points, cell with vacuum) to 27 min (110 atoms, 32 k-points, cell with vacuum) on 16 vCPUs, summing to 2.6 h.", "r²SCAN single point, 4 runs: from 52 s (11 atoms, 150 k-points) to 2.0 min (33 atoms, 9 k-points, cell with vacuum) on 4 vCPUs (Intel Xeon), summing to 5.2 min.", "r²SCAN relaxation in a fixed cell, 18 runs (cell with vacuum): from 37 s (33 atoms, 25 k-points, 5 steps) to 18 min (110 atoms, 15 k-points, 6 steps) on 16 vCPUs, summing to 75 min.", "HSE06 single point with band energies (11 atoms, 75 k-points, bands at 4 k-points): 75 s on 16 vCPUs (Intel Xeon).", "r²SCAN single point with band energies (11 atoms, 75 k-points, bands at 1 k-point): 16 s on 4 vCPUs (Intel Xeon).", "r²SCAN single point with band energies, 2 runs (66 atoms, cell with vacuum): 3.7 min (36 k-points, bands at 14 k-points) and 9.2 min (40 k-points, bands at 17 k-points) on 16 vCPUs.", "HSE06 single point, 6 runs (cell with vacuum): from 4.0 min (44 atoms, 6 k-points) to 25 min (66 atoms, 6 k-points) on 16 vCPUs, summing to 68 min.", "Together these used 86 vCPU-hours.", "These runs were for 7 cuts of its faces together."]}}